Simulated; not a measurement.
{"formula": "Na2ZrGeS5", "space_group": "Cmc2_1", "property": "refractive index and optical absorption", "method": {"name": "r²SCAN by independent particles, moved to HSE06's gap, without excitons, local fields, phonons or spin–orbit coupling", "program": "dft", "known_error": "In our tests on 54 crystals with direct gaps over 1.2 eV, it missed the refractive index measured below the gap by 3% on average, while Abbe numbers were about a quarter too high, and absorption near the edge was often only half the measured."}, "notes": ["The onsets share the error of HSE06's gap. In our tests on 150 semiconductors to which it gave 1 to 4 eV, HSE06 missed the measured gap by 0.3 eV on average, and was up to about 1 eV too narrow in ionic ones.", "The remaining notes are on the crystal's structure and ground state.", "The gap in r²SCAN is typically 20 to 30% too narrow, by our tests."], "caution": "Some of these results are doubtful; see the notes after them.", "values": {"refractive_index_at_long_wavelengths": 2.34, "electronic_permittivity": 5.49, "refractive_index_at_589_nm": 2.52, "refractive_index_at_589_nm_by_polarisation": {"along a": 2.59, "along b": 2.52, "along c": 2.45}, "birefringence_at_long_wavelengths": 0.093, "birefringence_at_589_nm": 0.141, "abbe_number": null, "onset_of_direct_absorption_at_1_per_μm_eV": 2.02, "onset_above_band_gap_eV": 0.08, "onset_of_direct_absorption_at_10_per_μm_eV": 3.34, "direct_absorption_at_589_nm_per_μm": 1.1, "efficiency_of_an_ideal_solar_cell_0.5_μm_thick_by_direct_absorption_percent": 17.5}, "structure": {"cell": {"a": 3.689, "b": 17.5, "c": 12.657}, "sites": [["Na", "4a", 0, 0.1002, 0], ["Na", "4a", 0, 0.1224, 0.3294], ["Zr", "4a", 0, 0.2221, 0.6125], ["Ge", "4a", 0, 0.4333, 0.2386], ["S", "4a", 0, 0.0523, 0.6278], ["S", "4a", 0, 0.2926, 0.981], ["S", "4a", 0, 0.3075, 0.2613], ["S", "4a", 0, 0.3526, 0.6546], ["S", "4a", 0, 0.4963, 0.3818]], "relaxed_in": "r²SCAN", "starting_structure": "a calculated one from the Alexandria database"}, "ground_state": {"method": "r²SCAN", "program": "dft", "energy_above_hull_meV_per_atom": 48, "magnetic_order": "none"}, "notes_on_the_results": {"notes": ["Every transition is moved up by 0.59 eV, which makes the least direct gap 1.94 eV, as in HSE06. That is also its band gap.", "The transition across r²SCAN's least direct gap, at Γ, is weak: its Kane energy 2|p|²/m is 0.25 eV, as a mean over polarisations (0.75 along a, 0.00 along b and 0.00 along c). That is summed over the 3 transitions within about 0.03 eV of the lowest. The first transition at that point whose mean Kane energy is 1 eV or more lies 1.53 eV higher.", "Some polarisation reaches 1 per μm at 1.96 eV, and at 2.57 eV all of them do, a spread of 0.61 eV. By axis, it is first reached at 1.96 eV along a, 2.57 eV along b and 2.45 eV along c. In between, the strongest absorption falls back to 1.6 per μm, at 2.55 eV.", "Up to 9 eV, the mean ε₂, smoothed by 0.1 eV, has peaks of 4.0 at 3.6 eV, 5.8 at 4.5 eV and 7.1 at 6.6 eV.", "Light of 589 nm lies above the direct gap, so the index there is the real part of a complex one, which we haven't tested and which can change fast with the wavelength. The mean index rises by 0.1264 from 656 to 486 nm, for an Abbe number of 12.0, which doesn't count, since the crystal absorbs at or near those wavelengths.", "Sunlight (AM1.5G) offers 16.1 mA/cm² above the band gap of 1.94 eV, of which a film 500 nm thick on a mirror, with no reflection at its front, absorbs 11.7. With only the radiative loss of a perfect absorber with that gap, a film's efficiency would be 17.5%."]}, "run_times": {"this_property": ["HSE06 single point with band energies (18 atoms, 81 k-points, bands at 3 k-points): 65 s on 32 vCPUs (Intel Xeon).", "r²SCAN single point with independent-particle optics (18 atoms, 81 k-points, 161 bands, k·p interpolation between the k-points): 2.7 min on 4 vCPUs (Intel Xeon).", "r²SCAN single point with independent-particle optics (18 atoms, 81 k-points, 1 k-point for the optics, 37 empty bands): 75 s on 4 vCPUs (Intel Xeon).", "Together these used 50 vCPU-minutes."]}}